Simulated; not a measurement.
{"formula": "CsW2O6", "space_group": "I4_1/amd", "property": "Bader charges", "method": {"name": "r²SCAN+U (U = 3 eV on W), with Bader's analysis of the density", "program": "our DFT code", "known_error": "In our tests on over 100 crystals, our DFT code's and VASP's mean charges of an element differed by 0.01 e in the median, and by about 0.3 e at most, in perchlorates, where our DFT code's match a calculation with all the electrons."}, "notes": ["A Bader charge is not an oxidation state: in a salt it's usually smaller, and in an alloy it also counts how the atoms share the space.", "Our own script averages the atoms' charges, and gives any maximum of the density on a bond between two like atoms of a non-metal or metalloid to those atoms.", "Electrons between the atoms, as in an electride, count as an atom's unless the density has a maximum there.", "The values leave out spin–orbit coupling.", "The remaining notes are on the crystal's structure and ground state.", "r²SCAN+U can choose the wrong magnetic order, or give one to a crystal that really has none.", "With a U, an order of the d orbitals can distort a crystal far more than it really does."], "caution": "The crystal's structure or ground state is in some doubt; see the notes after the results.", "structure": {"origin_choice": 2, "cell": {"a": 7.339, "c": 10.262}, "sites": [["Cs", "4a", 0, 0.75, 0.125], ["W", "8d", 0, 0, 0.5], ["O", "8e", 0, 0.25, 0.1913], ["O", "16g", 0.3143, 0.5643, 0.875]], "relaxed_in": "r²SCAN+U (U = 3 eV on W)", "starting_structure": "a calculated one from the Materials Project"}, "values": {"mean_charges_e": {"Cs": 0.92, "W": 3.1, "O": -1.19}, "mean_basin_volumes_Å3": {"Cs": 36.1, "W": 9.0, "O": 14.0}}, "ground_state": {"method": "r²SCAN+U", "program": "our DFT code", "energy_above_hull_meV_per_atom": 9, "magnetic_order": "ferromagnetic"}, "notes_on_the_results": {"notes": ["The remaining notes are on the crystal's structure and ground state.", "The crystal's relaxation began in space group Fd-3m with 18 atoms in the primitive cell, and didn't keep that symmetry.", "The lowest calculated mixture of competing phases rests on the fitted energy of W, with which that metal's compounds are usually off by 0.1 eV for each of its atoms, and seldom by over 0.3. Alloys and other metal-rich compounds of W are left out in r²SCAN+U, and one of them might lower the mixture.", "The crystal comes out as a metal with its U, which suits insulators: a U favours moments, and an order of charges or orbitals that would open a gap can be missed."]}, "run_times": {"this_property": ["Our DFT code, r²SCAN+U single point with Bader charges (18 atoms, 7×7×7 k-mesh, spin-polarised): 31 s on 16 vCPUs (AMD EPYC)."]}}